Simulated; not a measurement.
{"formula": "TiP2S8Cl2", "space_group": "P2_1/c", "property": "Bader charges", "method": {"name": "r²SCAN+rVV10, with Bader's analysis of the density", "program": "our DFT code", "known_error": "In our tests on over 100 crystals, our DFT code's and VASP's mean charges of an element differed by 0.01 e in the median, and by about 0.3 e at most, in perchlorates, where our DFT code's match a calculation with all the electrons."}, "notes": ["Sites are numbered by element in the order of the structure's list, and are given only where an element's atoms differ by 0.05 e or more.", "A Bader charge is not an oxidation state: in a salt it's usually smaller, and in an alloy it also counts how the atoms share the space.", "Our own script averages the atoms' charges, and gives any maximum of the density on a bond between two like atoms of a non-metal or metalloid to those atoms."], "caution": "The crystal's structure or ground state is in some doubt; see the notes after the results.", "values": {"mean_charges_e": {"Ti": 1.96, "P": 1.61, "S": -0.51, "Cl": -0.54}, "charges_of_unlike_sites_e": {"S1": -0.53, "S2": -0.78, "S3": -0.81, "S4": -0.8, "S5": -0.22, "S6": -0.82, "S7": -0.23, "S8": 0.07}, "mean_basin_volumes_Å3": {"Ti": 8.8, "P": 10.0, "S": 27.9, "Cl": 32.7}}, "structure": {"cell": {"a": 6.579, "b": 12.575, "c": 16.564, "beta": 110.95}, "sites": [["Ti", "4e", 0.185, 0.2356, 0.4655], ["P", "4e", 0.0595, 0.5934, 0.667], ["P", "4e", 0.2392, 0.1501, 0.1362], ["S", "4e", 0.0405, 0.5673, 0.362], ["S", "4e", 0.1223, 0.2025, 0.6022], ["S", "4e", 0.179, 0.6615, 0.5857], ["S", "4e", 0.2148, 0.169, 0.84], ["S", "4e", 0.2759, 0.5904, 0.7967], ["S", "4e", 0.3644, 0.0975, 0.0511], ["S", "4e", 0.4622, 0.1476, 0.2649], ["S", "4e", 0.5234, 0.5131, 0.7718], ["Cl", "4e", 0.0016, 0.0859, 0.4154], ["Cl", "4e", 0.5121, 0.1646, 0.4854]], "relaxed_in": "r²SCAN+rVV10", "starting_structure": "a calculated one from the Materials Project"}, "ground_state": {"method": "r²SCAN+rVV10", "program": "our DFT code", "energy_above_hull_meV_per_atom": 0, "magnetic_order": "none"}, "notes_on_the_results": {"notes": ["The remaining notes are on the crystal's structure and ground state.", "In our tests on crystals of molecules, so narrow a gap in r²SCAN+rVV10 was typically 25 to 40% narrower than HSE06's."]}, "run_times": {"this_property": ["Our DFT code, r²SCAN+rVV10 single point with Bader charges (52 atoms, 36 k-points): 60 s on 16 vCPUs (Intel Xeon)."]}}